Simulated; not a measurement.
{"formula": "NiTiO3", "space_group": "R-3", "property": "phonon spectrum", "method": {"name": "harmonic phonons by finite displacements in r²SCAN+U", "program": "The DFT code for the forces and phonopy 4.13 for the interpolation, with our own scripts for the force constants and sums", "known_error": "In our tests of r²SCAN on magnetic insulators, mostly with a U, the highest optical frequency at Γ, without any longitudinal shift, was typically 1% from the measured one and at worst 35% (17 crystals), and the entropy, which lacks the spins' part, up to 22% too low (4)."}, "notes": ["The force constants are from frozen waves at 4 distinct wavevectors, on a superlattice that is at least 10 Å across.", "The LO–TO splitting is from Born charges and ε∞ found by perturbation theory with PBEsol+U, on the crystal as relaxed in PBEsol+U, so the longitudinal modes and the highest frequency are less sure than the rest.", "The optical frequencies at Γ are without the shift of the longitudinal modes.", "The sums over the modes are given whether or not the crystal survives to each temperature, and leave out anharmonicity, thermal expansion and the spins' part.", "An instability between the calculated wavevectors could be missed, as could a weak one to a uniform strain.", "The Debye temperature is that of a Debye spectrum with the same mean frequency, and can lie far from the usual one, which rests on the sound waves.", "The dispersion's lines are in the reciprocal axes of the conventional cell, and run from Γ up to the wave that doubles the primitive cell. A point with * is interpolated, which is least sure for the lowest branches, and can make a real mode imaginary. At ζ = 0 the longitudinal modes have their shift for that direction.", "Wavevectors q are in the reciprocal axes of the conventional cell.", "The remaining notes are on the crystal's structure and ground state.", "In our tests on oxides of divalent Mn or Ni, the gap in r²SCAN with a U was mostly too narrow, by up to 1.8 eV.", "r²SCAN+U can choose the wrong magnetic order, or give one to a crystal that really has none."], "structure": {"cell": {"a": 5.042, "c": 13.797}, "sites": [["Ni", "6c", 0, 0, 0.1496], ["Ti", "6c", 0, 0, 0.356], ["O", "18f", 0.0157, 0.7015, 0.2533]], "relaxed_in": "r²SCAN+U (U = 2.4 eV on Ni and 1.4 eV on Ti)", "starting_structure": "a measured one from the Crystallography Open Database"}, "values": {"has_imaginary_modes": false, "highest_frequency_cm-1": 767, "optical_frequencies_at_gamma_cm-1": [193, 231, 231, 238, 238, 247, 283, 293, 293, 311, 311, 343, 343, 376, 393, 431, 431, 465, 465, 479, 496, 542, 542, 615, 615, 684, 706], "highest_longitudinal_frequency_at_gamma_cm-1": 762, "frequencies_at_zone_boundary_cm-1": {"q = (1/2, 0, 1/2)": [126, 145, 147, 160, 180, 191, 256, 261, 265, 284, 290, 293, 310, 320, 339, 360, 370, 395, 429, 435, 438, 459, 476, 516, 557, 578, 655, 674, 709, 760], "q = (0, 1/2, 1)": [133, 151, 160, 178, 193, 200, 215, 219, 263, 271, 280, 306, 328, 334, 343, 360, 376, 380, 408, 437, 451, 465, 497, 510, 593, 602, 613, 670, 710, 728], "q = (0, 0, 3/2)": [142, 142, 145, 145, 191, 202, 240, 240, 241, 255, 318, 318, 320, 320, 364, 364, 367, 395, 401, 401, 470, 470, 503, 570, 570, 591, 591, 604, 693, 767]}, "dispersion_cm-1": {"(ζ, 0, 0)": {"ζ = 0": [0, 0, 0, 193, 231, 231, 238, 239, 247, 283, 293, 293, 311, 343, 343, 375, 376, 393, 431, 465, 465, 473, 479, 496, 542, 615, 615, 684, 706, 762], "ζ = 3/4*": [108, 134, 169, 181, 185, 205, 217, 233, 253, 280, 299, 305, 318, 334, 346, 358, 376, 381, 421, 437, 452, 464, 497, 542, 566, 574, 626, 644, 700, 758], "ζ = 3/2": [133, 151, 160, 178, 193, 200, 215, 219, 263, 271, 280, 306, 328, 334, 343, 360, 376, 380, 408, 437, 451, 465, 497, 510, 593, 602, 613, 670, 710, 728]}, "(ζ, ζ, 0)": {"ζ = 0": [0, 0, 0, 193, 231, 231, 238, 239, 247, 283, 293, 293, 311, 343, 343, 375, 376, 393, 431, 465, 465, 473, 479, 496, 542, 615, 615, 684, 706, 762], "ζ = 1/3*": [132, 152, 160, 168, 182, 201, 214, 241, 271, 288, 296, 302, 315, 332, 344, 359, 374, 380, 412, 421, 451, 469, 481, 490, 571, 596, 652, 678, 722, 727], "ζ = 1/2": [133, 151, 160, 178, 193, 200, 215, 219, 263, 271, 280, 306, 328, 334, 343, 360, 376, 380, 408, 437, 451, 465, 497, 510, 593, 602, 613, 670, 710, 728]}, "(0, 0, ζ)": {"ζ = 0": [0, 0, 0, 193, 231, 231, 238, 238, 247, 293, 293, 311, 311, 337, 343, 343, 390, 393, 431, 431, 465, 465, 479, 542, 542, 594, 615, 615, 706, 750], "ζ = 3/4*": [78, 78, 134, 193, 197, 197, 232, 241, 241, 306, 306, 309, 315, 315, 354, 354, 375, 398, 416, 416, 469, 469, 491, 553, 553, 599, 606, 606, 698, 760], "ζ = 3/2": [142, 142, 145, 145, 191, 202, 240, 240, 241, 255, 318, 318, 320, 320, 364, 364, 367, 395, 401, 401, 470, 470, 503, 570, 570, 591, 591, 604, 693, 767]}}, "density_of_states": {"bin_width_cm-1": 40, "percent_of_modes": [0, 1, 2, 6, 9, 8, 7, 10, 9, 9, 6, 8, 5, 2, 5, 3, 3, 4, 3, 0]}, "mean_frequency_cm-1": 379, "mean_frequency_by_element_cm-1": {"Ni": 217, "Ti": 325, "O": 450}, "debye_temperature_of_the_mean_frequency_K": 726, "widest_gap_cm-1": 0, "zero_point_energy_meV_per_atom": 70.4, "vibrational_free_energy_meV_per_atom": {"50 K": 70, "100 K": 70, "200 K": 63, "298 K": 50, "600 K": -27, "1000 K": -184}, "vibrational_entropy_J_per_K_mol_atoms": {"50 K": 0.5, "100 K": 2.8, "200 K": 9.8, "298 K": 16.4, "600 K": 31.3, "1000 K": 43.4}, "isochoric_heat_capacity_J_per_K_mol_atoms": {"50 K": 1.4, "100 K": 6.1, "200 K": 14.4, "298 K": 18.7, "600 K": 23.0, "1000 K": 24.2}, "isochoric_specific_heat_at_298_K_J_per_g_K": 0.605, "mean_on_site_force_constant_N_per_m": {"Ni": 185, "Ti": 376, "O": 214}, "rms_displacement_along_one_axis_at_298_K_Å": {"Ni": 0.064, "Ti": 0.061, "O": 0.07}, "rms_displacement_along_one_axis_at_0_K_Å": {"Ni": 0.039, "Ti": 0.038, "O": 0.052}, "rms_displacement_by_axis_at_298_K_Å": {"Ni": {"c": 0.065, "perpendicular to c": 0.064}, "Ti": {"c": 0.062, "perpendicular to c": 0.061}, "O": {"c": 0.073, "perpendicular to c": 0.068}}}, "measured": ["The measured standard entropy is 18.18 J/(K·mol of atoms), at 298 K, by heat-pulse calorimetry (Klemme et al., Chemistry Central Journal, 2011).", "The measured highest Raman-active phonon that isn't an LO mode is about 705 cm⁻¹, by Raman spectroscopy (quoted by Chen et al., Materials, 2022).", "A measured entropy includes any share of the spins and of the conduction electrons, and what expansion adds, which a value at a fixed volume leaves out.", "A measured frequency includes anharmonicity, which a harmonic one leaves out, and a mode that the measurement doesn't see can lie higher.", "Measured: heat capacity 99.25 J/(mol K) (298 K).", "Measured: heat capacity 99.3 J/(mol K) (298 K).", "Measured: highest zone-centre phonon 705 cm⁻¹ (powder, Raman spectroscopy).", "Measured: standard entropy 90.9 J/(mol K) (polycrystal, 298.15 K, heat-pulse calorimetry).", "Measured: standard entropy 85.8 J/(mol K) (298 K)."], "ground_state": {"method": "r²SCAN+U", "program": "dft", "energy_above_hull_meV_per_atom": 0, "magnetic_order": "antiferromagnetic"}, "notes_on_the_results": {"notes": ["The zone's boundary is listed only where a wave doubles the cell. The softest mode there has 71% of its kinetic energy on Ti, 16% on O and 13% on Ni, and moves the atoms mostly perpendicular to c. Ti moves furthest.", "The spectrum has no gap wider than 6 cm⁻¹.", "The forces are those of its calculated antiferromagnetic order at 0 K."]}, "run_times": {"this_property": ["r²SCAN+U single point, 48 runs (spin-polarised): from 15 s (20 atoms, 100 k-points) to 6.6 min (40 atoms, 50 k-points) on 16 vCPUs, summing to 87 min.", "PBEsol+U single point (20 atoms, 49 k-points, spin-polarised): 14 s on 4 vCPUs (Intel Xeon).", "PBEsol+U single point (20 atoms, 242 k-points, spin-polarised): 32 s on 16 vCPUs (Intel Xeon).", "PBEsol+U relaxation (20 atoms, 49 k-points, spin-polarised, 7 steps): 14 s on 16 vCPUs (Intel Xeon).", "PBEsol+U single point with band energies, 3 runs (20 atoms, 242 k-points, spin-polarised): from 12 s (bands at 48 k-points) to 17 s (bands at 31 k-points) on 16 vCPUs, summing to 45 s.", "PBEsol+U DFPT permittivity and Born charges with their ground state (20 atoms, 49 k-points, 128-point k-mesh for the field's response in a reduced basis, spin-polarised): 3.0 min on 16 vCPUs (Intel Xeon).", "phonopy, phonon spectrum and thermal properties from given force constants (10 atoms): 5 s on 4 vCPUs (AMD EPYC).", "phonopy, phonon density of states from given force constants (10 atoms): 2 s on 4 vCPUs (AMD EPYC).", "phonopy, phonon dispersion from given force constants (10 atoms): 1 s on 4 vCPUs (AMD EPYC).", "Together these used 24 vCPU-hours."]}}